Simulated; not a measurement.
{"formula": "K2NaZnH5", "space_group": "I4/mcm", "property": "orbital make-up of the electronic states", "method": {"name": "r²SCAN, with Löwdin's projections of the states", "program": "our DFT code", "known_error": "In our tests on 61 crystals, our DFT code and VASP agreed within 0.05 eV on a centre and 1 point on a share nine times in ten, but another choice of orbitals often changes a share by 10 to 60% of itself, and typically moves a centre by 0.1 eV, or by 0.3 for an early metal's d and 0.7 for a metal's p."}, "notes": ["Our DFT code projects the states on free atoms' orbitals, made orthogonal by Löwdin's method, and our own script averages over energy, so counts and shares are approximate.", "A shell's centre is the mean energy of the middle 80% of its filled states, over all its element's atoms, and its marks are the means around their 10% and 90% points. Its count includes its share of the bonds, so a formally empty shell has one too.", "In our tests against measurement (in arXiv:1505.05245 and arXiv:2007.11150), r²SCAN put the d states of Zn and Cd 1.6 to 3.2 eV too high.", "Energies are from the valence-band top, and states are counted down to −12 eV, or −17 for K 3p and Zn 3d. A shell may have gaps between its marks, so its centre is a mean and needn't be a level. Weight in a distant band can pull a mark far out, and the centre too.", "The shares of the highest filled and the lowest empty state are means over any states that are degenerate with them. Those within 0.3 eV can differ, since a flatter band nearby can outweigh that state.", "The remaining notes are on the crystal's structure and ground state.", "The gap in r²SCAN is typically 20 to 30% too narrow, by our tests."], "caution": "Some of these results are doubtful; see the notes after them.", "structure": {"cell": {"a": 7.46, "c": 10.483}, "sites": [["K", "8h", 0.1813, 0.6813, 0], ["Na", "4a", 0, 0, 0.25], ["Zn", "4b", 0, 0.5, 0.25], ["H", "4c", 0, 0, 0], ["H", "16l", 0.1259, 0.6259, 0.3402]], "relaxed_in": "r²SCAN", "starting_structure": "a calculated one from the Alexandria database"}, "values": {"filled_shells": {"K 3p": {"electrons_per_atom": 6.0, "centre_eV": -12.49, "lower_mark_eV": -12.6, "upper_mark_eV": -12.3}, "Zn 3d": {"electrons_per_atom": 10.0, "centre_eV": -5.15, "lower_mark_eV": -5.4, "upper_mark_eV": -4.3}, "H 1s": {"electrons_per_atom": 1.6, "centre_eV": -1.19, "lower_mark_eV": -4.8, "upper_mark_eV": -0.1}}, "shares_within_0.3_eV_of_the_valence_band_top_percent": {"H 1s": 87, "Zn 3d": 2, "the rest": 11}, "shares_within_0.3_eV_of_the_conduction_band_bottom_percent": {"H 1s": 3, "the rest": 97}, "shares_of_the_highest_filled_state_percent": {"H 1s": 91, "Zn 3d": 2, "the rest": 7}, "shares_of_the_lowest_empty_state_percent": {"the rest": 100}}, "ground_state": {"method": "r²SCAN", "program": "our DFT code", "energy_above_hull_meV_per_atom": 62, "magnetic_order": "none"}, "notes_on_the_results": {"notes": ["The highest energy at which K 3p holds most of the states is −12.30 eV, and the next band begins 6.90 eV above that.", "The rest of the states lies in shells that aren't named, such as most elements' outer s, or in no orbital, as between the atoms. At the conduction-band bottom it is so large that the named shells are a poor description. Most metals' empty p shells aren't projected on, so their neighbours' counts and shares take in part of that weight."]}, "run_times": {"this_property": ["Our DFT code, r²SCAN single point with density of states (18 atoms, 5×5×5 k-mesh, 11×11×11 k-mesh for the density of states): 9 s on 16 vCPUs (AMD EPYC)."]}}